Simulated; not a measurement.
{"formula": "K2Fe(TeO4)2·2H2O", "space_group": "P-1", "property": "refractive index and optical absorption", "method": {"name": "r²SCAN+U by independent particles, moved to HSE06's gap, without excitons, local fields, phonons or spin–orbit coupling", "program": "dft", "known_error": "We have no test on magnets, and in our tests on 54 other crystals with direct gaps over 1.2 eV, it missed the refractive index measured below the gap by 3% on average."}, "notes": ["In a magnet one shift for all transitions is crude, and those within an ion's own shell, which colour many such crystals, are missing. If p, d or f levels of Te form a band edge, spin–orbit coupling mixes them, which can brighten a weak or forbidden transition, though not one that parity forbids, and can shrink the spread between polarisations.", "The onsets share the error of HSE06's gap. In our tests on 44 magnetic insulators of 3d metals, HSE06 missed the measured gap, mostly an edge of absorption, by 0.7 eV on average, and was usually too wide.", "The remaining notes are on the crystal's structure and ground state.", "In our tests on oxides, the gap in r²SCAN with a U missed measured ones by 0.5 eV on average, and was about as often too wide as too narrow.", "r²SCAN+U can choose the wrong magnetic order, or give one to a crystal that really has none."], "caution": "Some of these results are doubtful; see the notes after them.", "values": {"refractive_index_at_long_wavelengths": 1.75, "electronic_permittivity": 3.06, "refractive_index_at_589_nm": 1.82, "refractive_index_at_589_nm_by_polarisation": {"at 20° from c": 1.75, "at 40° from b": 1.8, "at 36° from a": 1.9}, "birefringence_at_long_wavelengths": 0.068, "birefringence_at_589_nm": 0.148, "abbe_number": null, "onset_of_direct_absorption_at_1_per_μm_eV": 2.28, "onset_above_band_gap_eV": 0.62, "onset_of_direct_absorption_at_10_per_μm_eV": 4.13, "direct_absorption_at_589_nm_per_μm": 0.65, "efficiency_of_an_ideal_solar_cell_0.5_μm_thick_by_direct_absorption_percent": 13.5}, "structure": {"cell": {"a": 5.889, "b": 6.594, "c": 7.768, "alpha": 113.96, "beta": 96.53, "gamma": 104.2}, "sites": [["K", "2i", 0.2966, 0.6898, 0.2426], ["Fe", "1a", 0, 0, 0], ["H", "2i", 0.1235, 0.0143, 0.6934], ["H", "2i", 0.14, 0.1435, 0.3891], ["Te", "2i", 0.3549, 0.6932, 0.7545], ["O", "2i", 0.0358, 0.9943, 0.2791], ["O", "2i", 0.1134, 0.7047, 0.8863], ["O", "2i", 0.2976, 0.3885, 0.589], ["O", "2i", 0.366, 0.2201, 0.0646], ["O", "2i", 0.3658, 0.8805, 0.635]], "relaxed_in": "r²SCAN+U (U = 2.5 eV on Fe)", "starting_structure": "a calculated one from the Open Quantum Materials Database"}, "ground_state": {"method": "r²SCAN+U", "program": "dft", "energy_above_hull_meV_per_atom": 98, "magnetic_order": "antiferromagnetic"}, "notes_on_the_results": {"notes": ["Every transition is moved up by 0.57 eV, which makes the least direct gap 1.68 eV, as in HSE06. That is also its band gap, to within 0.02 eV.", "The transition across r²SCAN+U's least direct gap is forbidden or nearly so: its Kane energy 2|p|²/m is under 0.01 eV. The first transition at that point whose mean Kane energy is 1 eV or more lies 2.48 eV higher.", "Direct absorption that is under 1 per μm, but can still matter in a thick piece, begins at the least direct gap of 1.68 eV.", "Some polarisation reaches 1 per μm at 1.95 eV, but from 3.03 to 3.36 eV none does, and only at 4.19 eV do they all. The first polarisation lies at 43° from a and the last at 26° from c, 77° apart. In between, the strongest absorption falls back to 0.06 per μm, at 3.08 eV.", "Up to 9 eV, the mean ε₂, smoothed by 0.1 eV, has peaks of 0.30 at 2.8 eV, 1.1 at 4.2 eV, 1.8 at 5.1 eV and 0.92 at 6.6 eV.", "Light of 589 nm lies above the direct gap, so the index there is the real part of a complex one, which we haven't tested and which can change fast with the wavelength. The mean index rises by 0.0114 from 656 to 486 nm, for an Abbe number of 71.6, which doesn't count, since the crystal absorbs at or near those wavelengths.", "Sunlight (AM1.5G) offers 23.6 mA/cm² above the band gap of 1.66 eV, of which a film 500 nm thick on a mirror, with no reflection at its front, absorbs 10.9. With only the radiative loss of a perfect absorber with that gap, a film's efficiency would be 13.5%.", "A weaker band lies below the main absorption, and the onset at 1 per μm may be either's."]}, "run_times": {"this_property": ["HSE06 single point with band energies (38 atoms, 18 k-points, bands at 6 k-points, spin-polarised): 2.2 min on 32 vCPUs (Intel Xeon).", "r²SCAN+U single point with independent-particle optics (38 atoms, 84 k-points, 252 bands, k·p interpolation between the k-points, spin-polarised): 6.1 min on 16 vCPUs (Intel Xeon).", "r²SCAN+U single point with independent-particle optics (38 atoms, 84 k-points, 1 k-point for the optics, 59 empty bands, spin-polarised): 2.8 min on 16 vCPUs (Intel Xeon).", "Together these used 3.6 vCPU-hours."]}}